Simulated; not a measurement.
{"formula": "SbTeI", "space_group": "C2/m", "property": "quasiparticle band gap", "method": {"name": "G₀W₀ from r²SCAN, without phonons or spin–orbit coupling, but for the values that name the coupling", "program": "dft", "known_error": "In our tests on 16 semiconductors with heavy atoms, none an oxide, G₀W₀ from r²SCAN missed the measured band gap by 0.2 eV on average without spin–orbit coupling, and by 0.13 with it."}, "notes": ["For the gap with spin–orbit coupling, each band edge is moved as the coupling moves it in r²SCAN.", "The DFT code gives the quasiparticle levels, and our own scripts extrapolate them in plane waves and k-points and interpolate them onto a denser mesh of k-points.", "Coordinates of k are in the reciprocal axes of the conventional cell."], "structure": {"cell": {"a": 13.865, "b": 4.251, "c": 9.355, "beta": 129.02}, "sites": [["Sb", "4i", 0.1322, 0, 0.2554], ["Te", "4i", 0.1761, 0, 0.5955], ["I", "4i", 0.4193, 0, 0.1359]], "relaxed_in": "r²SCAN+rVV10", "starting_structure": "a measured one from the Crystallography Open Database"}, "values": {"band_gap_eV": 1.4, "gap_type": "indirect", "valence_top_at": "near k = (0, 0.15, 0)", "conduction_bottom_at": "near k = (0.27, 0, 0.38)", "least_direct_gap_eV": 1.81, "least_direct_gap_at": "near k = (0.34, 0, 0.35)", "numerical_error_eV": 0.07, "quasiparticle_weight_at_valence_top": 0.76, "quasiparticle_weight_at_conduction_bottom": 0.77, "gap_between_the_same_states_in_r²SCAN_eV": 0.94, "gap_between_the_same_states_with_bare_exchange_eV": 5.0, "band_gap_with_spin_orbit_eV": 1.29, "conduction_bottom_with_spin_orbit_at": "zone-boundary point k = (0, 0, 0.5)", "least_direct_gap_with_spin_orbit_eV": 1.61}, "measured": ["Measured on SbTeI (phase not stated): optical gap 1.25 eV (along c, E parallel to c).", "Measured on SbTeI (phase not stated): optical gap 1.28 eV (in the basal plane, E perpendicular to c)."], "ground_state": {"method": "r²SCAN+rVV10", "program": "dft", "energy_above_hull_meV_per_atom": 0, "band_gap_eV": 0.92, "band_gap_with_spin_orbit_eV": 0.8, "magnetic_order": "none"}, "notes_on_the_results": {"notes": ["G₀W₀ starts from r²SCAN without rVV10, whose gap on this structure is 0.94 eV.", "On 80 k-points, with the screening and the empty bands cut off at 100 eV, G₀W₀'s gap is an unconverged 1.32 eV. Extrapolating the mesh, from 24 and 80 points, changes that by 0.00 eV. Extrapolating the basis, by runs with harder PAW files and cutoffs of up to 260 eV on a coarser mesh, and by a remainder that is fitted to higher cutoffs in small cells, changes it by +0.07 eV. An edge lies between the mesh's points, where the correction is interpolated. The numerical error is about ±0.07 eV, mostly from the basis."]}, "run_times": {"this_property": ["G₀W₀@r²SCAN quasiparticle energies with their ground state, 4 runs (6 atoms): from 13 s (3 k-points, 534 bands, 100 eV screening cutoff) to 41 s (24 k-points, 534 bands, 100 eV screening cutoff) on 4 vCPUs (Intel Xeon), summing to 1.8 min.", "G₀W₀@r²SCAN quasiparticle energies with their ground state (6 atoms, 80 k-points, 534 bands, 100 eV screening cutoff): 23 s on 60 vCPUs (Intel Xeon).", "G₀W₀@r²SCAN quasiparticle energies with their ground state (6 atoms, 3 k-points, 2,093 bands, 260 eV screening cutoff): 28 s on 16 vCPUs (AMD EPYC).", "r²SCAN+rVV10 single point with band energies, 2 runs (6 atoms, 120 k-points): 13 s (bands at 5 k-points) and 18 s (bands at 28 k-points) on 4 vCPUs (Intel Xeon).", "r²SCAN single point, 2 runs (6 atoms): 8 s (48 k-points) and 13 s (200 k-points) on 4 vCPUs (AMD EPYC).", "r²SCAN single point with band energies, 4 runs (6 atoms, 48 k-points): from 8 s (bands at 11 k-points) to 30 s (bands at 35 k-points) on 4 vCPUs, summing to 64 s.", "r²SCAN+SOC single point with band energies (6 atoms, 48 k-points, with a search for the band edges over many further k-points): 14 s on 4 vCPUs (AMD EPYC 9R45).", "r²SCAN single point with band energies (6 atoms, 48 k-points, bands at 5 k-points): 7 s on 4 vCPUs (Intel Xeon 6975P-C).", "Together these used 47 vCPU-minutes."]}}